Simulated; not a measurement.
{"formula": "C14H14IN3", "space_group": "P-1", "property": "refractive index and optical absorption", "method": {"name": "r²SCAN+rVV10 by independent particles, moved to HSE06's gap, without excitons, local fields, phonons or spin–orbit coupling", "program": "dft", "known_error": "In our tests on three crystals of molecules or rare-gas atoms the refractive index was 6 to 9% too high, partly because their relaxed cells are denser than the measured ones."}, "notes": ["Local fields, which are strong in a molecule or a molecular ion, would lower the index most along its bonds, and can halve the birefringence. If p, d or f levels of I form a band edge, spin–orbit coupling mixes them, which can brighten a weak or forbidden transition, though not one that parity forbids, and can shrink the spread between polarisations.", "The onsets rest on HSE06's gap, which is too narrow in such crystals, and leave out excitons, which lower a real edge and so take back much of that error, or reverse it. In our two tests, that gap lay 0.3 and 0.4 eV above the measured edge of absorption.", "Coordinates of k are in the reciprocal axes of the conventional cell.", "The remaining notes are on the crystal's structure and ground state.", "With spin–orbit coupling a gap in r²SCAN+rVV10 is usually too narrow, so it needn't be nearer the real one than the gap without."], "caution": "Some of these results are doubtful; see the notes after them.", "structure": {"cell": {"a": 7.519, "b": 9.856, "c": 9.978, "alpha": 65.11, "beta": 73.58, "gamma": 76.7}, "sites": [["C", "2i", 0.0181, 0.4001, 0.2646], ["C", "2i", 0.1365, 0.6999, 0.0044], ["C", "2i", 0.2069, 0.5525, 0.0172], ["C", "2i", 0.2124, 0.8128, 0.8732], ["C", "2i", 0.2335, 0.0781, 0.3185], ["C", "2i", 0.2427, 0.9236, 0.3874], ["C", "2i", 0.2601, 0.1468, 0.1609], ["C", "2i", 0.2669, 0.3077, 0.0775], ["C", "2i", 0.2896, 0.0543, 0.0798], ["C", "2i", 0.2972, 0.9007, 0.155], ["C", "2i", 0.288, 0.6726, 0.3813], ["C", "2i", 0.3446, 0.5167, 0.9028], ["C", "2i", 0.3541, 0.7797, 0.7604], ["C", "2i", 0.422, 0.6326, 0.7729], ["H", "2i", -0.0596, 0.3094, 0.2875], ["H", "2i", 0.0286, 0.7255, 0.0924], ["H", "2i", 0.0789, 0.3761, 0.361], ["H", "2i", 0.0777, 0.4954, 0.7537], ["H", "2i", 0.1639, 0.9305, 0.8556], ["H", "2i", 0.1543, 0.6386, 0.3925], ["H", "2i", 0.2165, 0.1409, 0.3892], ["H", "2i", 0.2306, 0.8648, 0.5081], ["H", "2i", 0.3199, 0.6381, 0.4916], ["H", "2i", 0.3064, 0.1032, 0.9577], ["H", "2i", 0.3261, 0.8231, 0.0983], ["H", "2i", 0.4111, 0.8728, 0.6616], ["H", "2i", 0.4009, 0.6252, 0.3114], ["H", "2i", 0.4697, 0.3897, 0.3164], ["N", "2i", 0.1621, 0.417, 0.1285], ["N", "2i", 0.2752, 0.8373, 0.3065], ["N", "2i", 0.377, 0.3634, 0.9425], ["I", "2i", 0.2437, 0.2335, 0.6306]], "relaxed_in": "r²SCAN+rVV10", "starting_structure": "a measured one from the Crystallography Open Database"}, "values": {"refractive_index_at_long_wavelengths": 1.93, "electronic_permittivity": 3.74, "refractive_index_at_589_nm": 2.08, "refractive_index_at_589_nm_by_polarisation": {"at 15° from a": 1.72, "at 32° from c": 2.0, "at 33° from b": 2.44}, "birefringence_at_long_wavelengths": 0.54, "birefringence_at_589_nm": 0.729, "abbe_number": null, "onset_of_direct_absorption_at_1_per_μm_eV": 2.51, "onset_above_band_gap_eV": 0.08, "onset_of_direct_absorption_at_10_per_μm_eV": 3.17, "direct_absorption_at_589_nm_per_μm": 0, "efficiency_of_an_ideal_solar_cell_0.5_μm_thick_by_direct_absorption_percent": 11.9}, "ground_state": {"method": "r²SCAN+rVV10", "program": "dft", "energy_above_hull_meV_per_atom": 179, "magnetic_order": "none"}, "notes_on_the_results": {"notes": ["Every transition is moved up by 0.64 eV, which makes the least direct gap 2.47 eV, as in HSE06. The band gap in HSE06 is 2.44 eV, and without phonons nothing is absorbed between the two.", "The transition across r²SCAN+rVV10's least direct gap, at the zone-boundary point k = (0.5, 0.5, 0.5), is weak: its Kane energy 2|p|²/m is 0.02 eV, as a mean over polarisations. That is summed over the 2 transitions within about 0.03 eV of the lowest. The first transition at that point whose mean Kane energy is 1 eV or more lies 1.02 eV higher.", "Some polarisation reaches 1 per μm at 2.48 eV, and at 2.58 eV all of them do, a spread of 0.10 eV. The first polarisation lies at 37° from a and the last at 41° from a, 78° apart.", "Up to 9 eV, the mean ε₂, smoothed by 0.1 eV, has 6 peaks, of which the lowest in energy and the most prominent are 0.78 at 2.7 eV, 4.8 at 3.4 eV, 2.7 at 5.4 eV and 4.2 at 6.1 eV.", "The mean index rises by 0.2681 from 656 to 486 nm, for an Abbe number of 4.0, which doesn't count, since the crystal absorbs at or near those wavelengths.", "Sunlight (AM1.5G) offers 7.0 mA/cm² above the band gap of 2.44 eV, of which a film 500 nm thick on a mirror, with no reflection at its front, absorbs 6.0. With only the radiative loss of a perfect absorber with that gap, a film's efficiency would be 11.9%.", "Spin–orbit coupling, which is left out, narrows the least direct gap by 0.25 eV, and may move the onsets by as much.", "The remaining notes are on the crystal's structure and ground state.", "In our tests on crystals of molecules, so narrow a gap in r²SCAN+rVV10 was typically 25 to 40% narrower than HSE06's, which may itself be too narrow."]}, "run_times": {"this_property": ["HSE06 single point with band energies (64 atoms, 12 k-points, bands at 5 k-points): 32 s on 32 vCPUs (Intel Xeon).", "r²SCAN+rVV10 single point with independent-particle optics (64 atoms, 36 k-points, 257 bands, k·p interpolation between the k-points): 58 s on 16 vCPUs (Intel Xeon).", "r²SCAN+rVV10 single point with independent-particle optics (64 atoms, 36 k-points, 1 k-point for the optics, 83 empty bands): 23 s on 16 vCPUs (AMD EPYC).", "Together these used 39 vCPU-minutes."]}}